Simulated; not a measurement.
{"formula": "BaAg2SnAs", "space_group": "I4mm", "property": "optical response and colour of a metal", "method": {"name": "r²SCAN+rVV10", "program": "dft", "known_error": "In our tests on 21 metals, its reflectance near 633 nm missed the measured one by 4 percentage points in the median, but by 19 to 28 in copper, TiN and AuAl₂, and in an earlier test by 38 in VN."}, "notes": ["The spectrum is that of independent particles, without local fields or spin–orbit coupling. The free electrons' damping isn't calculated, but taken as 0.1 eV. The transitions between bands are smeared by 0.1 eV, and their lifetimes, which would smooth peaks and dips, are left out.", "A reflectance is a flat surface's at normal incidence, and the colour is that of its mirror reflection in daylight. They and ε are means over polarisations. The film is free-standing and has that mean ε, and the sunlight is AM1.5G. The sphere is far smaller than the wavelength, and a value for a range is a mean over photon energy.", "r²SCAN+rVV10 puts the filled d bands of Ag too high, so any transitions from them begin too low, in a true metal by some tenths of an eV.", "The lowest plasmon is taken as the first energy at which ε₁ rises through zero with an ε₂ under 2, or under 5 if that zero is sharp. The strongest peak of energy loss can lie far higher. Over 8 eV ε₁ often grazes zero, so the plasmon can be many eV wide, and another zero could have counted. Its energy hasn't been tested against measurement."], "values": {"unscreened_plasma_energy_of_free_electrons_eV": 4.0, "least_unscreened_plasma_energy_over_polarisations_eV": 3.48, "polarisation_of_plasmon_and_onset": "across c", "lowest_plasmon_eV": 11.42, "interband_onset_eV": null, "reflectance_percent": {"450 nm": 43, "550 nm": 42, "633 nm": 41, "650 nm": 41}, "permittivity_at_633_nm": {"ε1": 2.4, "ε2": 13}, "interband_ε2": {"0.5 eV": 9.9, "0.75 eV": 6.8, "1 eV": 9.9, "1.25 eV": 11, "1.5 eV": 17, "2 eV": 12, "3 eV": 10, "5 eV": 6.6}, "colour_CIELAB": {"L*": 71, "a*": -1, "b*": -1, "C*": 1}, "sunlight_absorbed_by_an_opaque_piece_percent": 54, "daylight_through_a_10_nm_film_percent": 36, "width_of_hyperbolic_range_eV": 0.23, "absorption_of_a_small_sphere_in_water_um2_per_um3": {"400 to 700 nm": 15, "700 to 1350 nm": 9.8}, "mean_interband_ε2_from_800_to_2500_nm": 11}, "structure": {"cell": {"a": 4.671, "c": 11.357}, "sites": [["Ba", "2a", 0, 0, 0], ["Ag", "4b", 0, 0.5, 0.2395], ["Sn", "2a", 0, 0, 0.3688], ["As", "2a", 0, 0, 0.6044]], "relaxed_in": "r²SCAN+rVV10", "starting_structure": "a calculated one from the Open Quantum Materials Database"}, "ground_state": {"method": "r²SCAN+rVV10", "program": "dft", "energy_above_hull_meV_per_atom": 44, "magnetic_order": "none"}, "notes_on_the_results": {"notes": ["The free electrons' plasma energy is 4.00 eV (4.2 across c and 3.5 along c). The plasmon is given for light polarised across c, where the crystal conducts best. That polarisation's ε₁ first rises through zero at 1.23 eV, but with an ε₂ of 6.0 that is too damped to count as a plasmon. The lowest zero that is sharp, or has little loss, is the plasmon at 11.42 eV.", "Up to 8 eV, the mean ε₂ of the transitions between bands has a local peak of 17 at 1.6 eV. For light polarised across c, the ε₂ of the transitions between bands is already over 1 at 0.3 eV, the lowest energy that is looked at, so no onset is given. A clear window, in which it stays under 1 just above the plasmon, is looked for only where the plasmon lies under 5 eV.", "At 633 nm, by axis, ε is 6.1 + 7.2i across c and −5.1 + 25i along c. Depending on the polarisation, it reflects 30% across c and 61% along c, a contrast of 31 points.", "Between 0.5 and 5 eV, a small sphere of it in water absorbs with its most prominent peak at 1.12 eV, where its cross-section for each volume is 14 μm² per μm³ and ε is −2.6 + 6.0i for the polarisation that absorbs most. By 5 eV that cross-section has risen further, to 78. The sphere's plasmon needs ε₁ near −3.5 and a small ε₂.", "From 0.77 eV to 1.00 eV the crystal is hyperbolic: ε₁ is negative for one polarisation and positive for another, and in both larger in size than ε₂. The loss matters least at 0.88 eV, where ε is −12 + 7.6i across c and 20 + 13i along c. Its lower end is set by the positive ε₁, and just beyond it ε is 11 + 11i along c. Its upper end is set by the negative ε₁, and just beyond it ε is −6.3 + 6.4i across c."]}, "run_times": {"this_property": ["r²SCAN+rVV10 single point with independent-particle optics (5 atoms, 512 k-points, 79 bands, k·p interpolation between the k-points): 84 s on 4 vCPUs (AMD EPYC)."]}}